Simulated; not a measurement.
{"formula": "K2CoWO2(PO4)2", "space_group": "P4_12_12", "property": "refractive index and optical absorption", "method": {"name": "r²SCAN+U by independent particles, moved to HSE06's gap, without excitons, local fields, phonons or spin–orbit coupling", "program": "dft", "known_error": "We have no test on magnets, and in our tests on 54 other crystals with direct gaps over 1.2 eV, it missed the refractive index measured below the gap by 3% on average."}, "notes": ["In a magnet one shift for all transitions is crude, and those within an ion's own shell, which colour many such crystals, are missing. If p, d or f levels of W form a band edge, spin–orbit coupling mixes them, which can brighten a weak or forbidden transition, though not one that parity forbids.", "Spin–orbit coupling, which is left out, narrows the band gap by an estimated 0.12 eV, and may move the onsets by as much.", "The onsets share the error of HSE06's gap. In our tests on 44 magnetic insulators of 3d metals, HSE06 missed the measured gap, mostly an edge of absorption, by 0.7 eV on average, and was usually too wide.", "The remaining notes are on the crystal's structure and ground state.", "In our tests on oxides, the gap in r²SCAN with a U missed measured ones by 0.5 eV on average, and was about as often too wide as too narrow.", "With spin–orbit coupling a gap in r²SCAN+U is usually too narrow, so it needn't be nearer the real one than the gap without.", "r²SCAN+U can choose the wrong magnetic order, or give one to a crystal that really has none."], "caution": "The crystal's structure or ground state is in some doubt; see the notes after the results.", "structure": {"cell": {"a": 9.219, "c": 10.757}, "sites": [["K", "8b", -0.0019, 0.2862, 0.2095], ["Co", "4a", 0.8635, 0.8635, 0], ["W", "4a", 0.3884, 0.3884, 0], ["P", "8b", 0.1708, 0.6763, 0.0038], ["O", "8b", 0.0021, 0.0446, 0.6312], ["O", "8b", 0.0085, 0.682, 0.9838], ["O", "8b", 0.0143, 0.2817, 0.7772], ["O", "8b", 0.2199, 0.7583, 0.1224], ["O", "8b", 0.2386, 0.2452, 0.6437]], "relaxed_in": "r²SCAN+U (U = 2.3 eV on Co and 3 eV on W)", "starting_structure": "a calculated one from the Materials Project"}, "values": {"refractive_index_at_long_wavelengths": 1.76, "electronic_permittivity": 3.09, "refractive_index_at_589_nm": 1.8, "refractive_index_at_589_nm_by_polarisation": {"across c": 1.78, "along c": 1.84}, "birefringence_at_long_wavelengths": 0.051, "birefringence_at_589_nm": 0.061, "abbe_number": 25, "onset_of_direct_absorption_at_1_per_μm_eV": 3.67, "onset_above_band_gap_eV": 0.03, "onset_of_direct_absorption_at_10_per_μm_eV": 4.56, "direct_absorption_at_589_nm_per_μm": 0, "efficiency_of_an_ideal_solar_cell_0.5_μm_thick_by_direct_absorption_percent": 0.6}, "ground_state": {"method": "r²SCAN+U", "program": "dft", "energy_above_hull_meV_per_atom": 0, "magnetic_order": "antiferromagnetic", "kind_of_order_is_decided_in_this_method": false}, "notes_on_the_results": {"notes": ["Every transition is moved up by 0.67 eV, which makes the least direct gap 3.67 eV, as in HSE06. That is also its band gap, to within 0.02 eV.", "The transition across r²SCAN+U's least direct gap, at Γ, is weak: its Kane energy 2|p|²/m is 0.04 eV, as a mean over polarisations (0.01 across c and 0.10 along c). That is summed over the 2 transitions within about 0.03 eV of the lowest. The first transition at that point whose mean Kane energy is 1 eV or more lies 1.93 eV higher.", "The polarisations' onsets lie close together: their spread, from where one reaches 1 per μm to where all do, is 0.04 eV.", "Up to 11 eV, the mean ε₂, smoothed by 0.1 eV, has peaks of 2.2 at 5.5 eV and 2.3 at 6.1 eV.", "The remaining notes are on the crystal's structure and ground state.", "The magnetic order is undecided, since the lowest states are too close to rank with confidence.", "The ground state's band edges weren't searched for again with spin–orbit coupling, so its gap with that may be too wide."]}, "run_times": {"this_property": ["HSE06 single point with band energies (64 atoms, 8 k-points, bands at 4 k-points, spin-polarised): 3.2 min on 32 vCPUs (AMD EPYC).", "r²SCAN+U single point with independent-particle optics (64 atoms, 54 k-points, 471 bands, k·p interpolation between the k-points, spin-polarised): 7.8 min on 16 vCPUs (AMD EPYC).", "r²SCAN+U single point with independent-particle optics (64 atoms, 54 k-points, 1 k-point for the optics, 140 empty bands, spin-polarised): 13 min on 16 vCPUs (AMD EPYC).", "Together these used 7.3 vCPU-hours."]}}